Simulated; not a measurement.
{"series": "A molecule breaks one of a surface atom's bonds (the etchant: CH₃F; the proton's relay: none; the atom's end groups: F₂; the atom's bonds to the solid: 2; the earlier steps: 1 × HF; the kind of bond: one to the solid)", "what_changes": "the surface and its site", "about": "These values are gathered from the members' own records, and the series may have further members that aren't given here. A pair of members is compared in the methods that have both. The methods disagree on it if two put it in opposite orders, each by more than any stated margin, and it's otherwise too close to tell if one is within that margin. Signs are counted likewise. A percentage is null where the mean size is within the margin. Agreement between methods doesn't show that they're right.", "quantities": [{"quantity": "the barrier from the lowest earlier minimum on the surface to the saddle, in eV", "methods_and_checks": [{"for": ["amorphous SiO₂ with 4.1 F per nm²; site 1; (*O)₂SiF₂; bond to *O (a back bond)", "amorphous SiO₂ with 4.1 OH per nm²; site 1; (*O)₂SiF₂; bond to *O (a back bond)", "α-cristobalite SiO₂(101) with 4.9 F per nm²; site 1; (*O)₂SiF₂; bond to *O (a back bond)", "α-cristobalite SiO₂(101) with 4.9 single silanols per nm²; site 1; (*O)₂SiF₂; bond to *O (a back bond)", "β-Si₃N₄(0001) with 6.0 NH₂ and 6.0 NH per nm²; site 1; (*N)₂SiF₂; bond to *N (a back bond)"], "about": "Plane-wave PAW DFT on slabs in VASP 6.6.1, with no zero-point terms. A learned potential proposed the structures, r²SCAN+rVV10 converged them, and any other method is a single point on those. Where 17 saddles from the same search were set against experiments, mostly for small molecules on silicon and metals, r²SCAN+rVV10's energy from the gas was off by 0.38 eV on average (70% of their mean size), and too low in 16. Against seven measured activation energies of eliminations from silanes, halodisilanes and germanes in the gas, r²SCAN+rVV10 with zero-point terms was off by 0.18 eV on average (8%), and missed our mark on the changes between like reactions (0.28 eV off, or about 100% of their mean size). On those molecules ωB97M-V (7%) and CCSD(T) (5%) met our marks. The highest step of one atom's removal didn't predict the measured activation energies of eight whole etches of Si and SiO₂, and missed our mark. Three of those, all by halogens or their atoms, had a stage for which no path to a stable product was found, and the other five were off by 0.8 eV on average (about 80%). These checks, and any counts of repeated searches, are from calculations in our DFT code, another code. The quickest 26 of 28 steps that were searched afresh in both codes had the same sort of outcome, though in one a search found only a part of the path. Their r²SCAN+rVV10 barriers and other energies differed by a mean 0.018 eV (under 2%), and by at most 0.05 eV but for two reaction energies (0.13 and 0.28 eV), whose searches probably found different products. The other 2 weren't compared. RPBE has no dispersion term, so can put a state that dispersion binds, as it does a large adsorbed molecule, far too high. The methods' agreement is therefore also counted without it. A value “on a cluster” is a hybrid's on the slab, corrected to the named method on a cluster that is cut from it, and so isn't independent of that hybrid's."}, {"for": ["amorphous Si₃N₄ with 4.3 F and 4.3 NH per nm²; site 1; (*N)₂SiF₂; bond to *N (a back bond)", "β-Si₃N₄(0001) with 6.0 F and 6.0 NH per nm²; site 1; (*N)₂SiF₂; bond to *N (a back bond)"], "about": "Plane-wave PAW DFT on slabs in VASP 6.6.1, with no zero-point terms. A learned potential proposed the structures, r²SCAN+rVV10 converged them, and any other method is a single point on those. Where 17 saddles from the same search were set against experiments, mostly for small molecules on silicon and metals, r²SCAN+rVV10's energy from the gas was off by 0.38 eV on average (70% of their mean size), and too low in 16. Against seven measured activation energies of eliminations from silanes, halodisilanes and germanes in the gas, r²SCAN+rVV10 with zero-point terms was off by 0.18 eV on average (8%), and missed our mark on the changes between like reactions (0.28 eV off, or about 100% of their mean size). On those molecules ωB97M-V (7%) and CCSD(T) (5%) met our marks. The highest step of one atom's removal didn't predict the measured activation energies of eight whole etches of Si and SiO₂, and missed our mark. Three of those, all by halogens or their atoms, had a stage for which no path to a stable product was found, and the other five were off by 0.8 eV on average (about 80%). These checks, and any counts of repeated searches, are from calculations in our DFT code, another code. The quickest 26 of 28 steps that were searched afresh in both codes had the same sort of outcome, though in one a search found only a part of the path. Their r²SCAN+rVV10 barriers and other energies differed by a mean 0.018 eV (under 2%), and by at most 0.05 eV but for two reaction energies (0.13 and 0.28 eV), whose searches probably found different products. The other 2 weren't compared. RPBE has no dispersion term, so can put a state that dispersion binds, as it does a large adsorbed molecule, far too high. The methods' agreement is therefore also counted without it."}], "members": [{"member": "amorphous SiO₂ with 4.1 F per nm²; site 1; (*O)₂SiF₂; bond to *O (a back bond)", "note": "Its own record lists a doubt.", "r²SCAN+rVV10": 2.3, "CCSD(T) on a cluster": 2.67, "HSE06-D3(BJ)": 2.62, "rev-vdW-DF2": 2.27, "RPBE": 2.8, "ωB97M-V on a cluster": 2.52}, {"member": "amorphous SiO₂ with 4.1 OH per nm²; site 1; (*O)₂SiF₂; bond to *O (a back bond)", "note": "Its own record lists a doubt.", "r²SCAN+rVV10": 2.3, "CCSD(T) on a cluster": 2.61, "HSE06-D3(BJ)": 2.56, "rev-vdW-DF2": 2.2, "RPBE": 2.57, "ωB97M-V on a cluster": 2.47}, {"member": "amorphous Si₃N₄ with 4.3 F and 4.3 NH per nm²; site 1; (*N)₂SiF₂; bond to *N (a back bond)", "note": "Its own record lists a doubt.", "r²SCAN+rVV10": 2.73, "HSE06-D3(BJ)": 3.06, "rev-vdW-DF2": 2.61, "RPBE": 2.91}, {"member": "α-cristobalite SiO₂(101) with 4.9 F per nm²; site 1; (*O)₂SiF₂; bond to *O (a back bond)", "r²SCAN+rVV10": 2.58, "CCSD(T) on a cluster": 2.89, "HSE06-D3(BJ)": 2.84, "rev-vdW-DF2": 2.46, "RPBE": 2.86, "ωB97M-V on a cluster": 2.75}, {"member": "α-cristobalite SiO₂(101) with 4.9 single silanols per nm²; site 1; (*O)₂SiF₂; bond to *O (a back bond)", "r²SCAN+rVV10": 2.54, "CCSD(T) on a cluster": 2.88, "HSE06-D3(BJ)": 2.82, "rev-vdW-DF2": 2.47, "RPBE": 2.82, "ωB97M-V on a cluster": 2.72}, {"member": "β-Si₃N₄(0001) with 6.0 F and 6.0 NH per nm²; site 1; (*N)₂SiF₂; bond to *N (a back bond)", "note": "Its own record lists a doubt.", "r²SCAN+rVV10": 2.34, "HSE06-D3(BJ)": 2.72, "rev-vdW-DF2": 2.27, "RPBE": 2.82}, {"member": "β-Si₃N₄(0001) with 6.0 NH₂ and 6.0 NH per nm²; site 1; (*N)₂SiF₂; bond to *N (a back bond)", "note": "Only a later part of the step has a saddle."}], "agreement": {"margin": 0.03, "all methods but CCSD(T) on a cluster and RPBE and ωB97M-V on a cluster": {"on_each_member's_sign": {"agree": 6, "disagree": 0}, "on_each_pair's_order": {"agree": 12, "disagree": 0, "too_close_to_tell": 3}}, "all methods": {"on_each_member's_sign": {"agree": 6, "disagree": 0}, "on_each_pair's_order": {"agree": 10, "disagree": 0, "too_close_to_tell": 5}}, "HSE06-D3(BJ) against r²SCAN+rVV10": {"on_each_member's_sign": {"agree": 6, "disagree": 0}, "on_each_pair's_order": {"agree": 13, "disagree": 0, "too_close_to_tell": 2}, "mean_difference": 0.305, "mean_absolute_difference_as_percent_of_the_mean_size": 12.4, "mean_absolute_difference_in_changes_between_members_as_percent_of_their_mean_size": 26.6}, "rev-vdW-DF2 against r²SCAN+rVV10": {"on_each_member's_sign": {"agree": 6, "disagree": 0}, "on_each_pair's_order": {"agree": 12, "disagree": 0, "too_close_to_tell": 3}, "mean_difference": -0.085, "mean_absolute_difference_as_percent_of_the_mean_size": 3.4, "mean_absolute_difference_in_changes_between_members_as_percent_of_their_mean_size": 19.7}, "RPBE against r²SCAN+rVV10": {"on_each_member's_sign": {"agree": 6, "disagree": 0}, "on_each_pair's_order": {"agree": 11, "disagree": 0, "too_close_to_tell": 4}, "mean_difference": 0.332, "mean_absolute_difference_as_percent_of_the_mean_size": 13.5, "mean_absolute_difference_in_changes_between_members_as_percent_of_their_mean_size": 69.9}, "CCSD(T) on a cluster against r²SCAN+rVV10": {"on_each_member's_sign": {"agree": 4, "disagree": 0}, "on_each_pair's_order": {"agree": 4, "disagree": 0, "too_close_to_tell": 2}, "mean_difference": 0.333, "mean_absolute_difference_as_percent_of_the_mean_size": 13.7, "mean_absolute_difference_in_changes_between_members_as_percent_of_their_mean_size": 19.4}, "ωB97M-V on a cluster against r²SCAN+rVV10": {"on_each_member's_sign": {"agree": 4, "disagree": 0}, "on_each_pair's_order": {"agree": 4, "disagree": 0, "too_close_to_tell": 2}, "mean_difference": 0.185, "mean_absolute_difference_as_percent_of_the_mean_size": 7.6, "mean_absolute_difference_in_changes_between_members_as_percent_of_their_mean_size": 14.8}}}, {"quantity": "the largest rise on the whole way from the reactants to the products, any desorption included, in eV", "methods_and_checks": [{"for": ["amorphous SiO₂ with 4.1 F per nm²; site 1; (*O)₂SiF₂; bond to *O (a back bond)", "amorphous SiO₂ with 4.1 OH per nm²; site 1; (*O)₂SiF₂; bond to *O (a back bond)", "α-cristobalite SiO₂(101) with 4.9 F per nm²; site 1; (*O)₂SiF₂; bond to *O (a back bond)", "α-cristobalite SiO₂(101) with 4.9 single silanols per nm²; site 1; (*O)₂SiF₂; bond to *O (a back bond)", "β-Si₃N₄(0001) with 6.0 NH₂ and 6.0 NH per nm²; site 1; (*N)₂SiF₂; bond to *N (a back bond)"], "about": "Plane-wave PAW DFT on slabs in VASP 6.6.1, with no zero-point terms. A learned potential proposed the structures, r²SCAN+rVV10 converged them, and any other method is a single point on those. Where 17 saddles from the same search were set against experiments, mostly for small molecules on silicon and metals, r²SCAN+rVV10's energy from the gas was off by 0.38 eV on average (70% of their mean size), and too low in 16. Against seven measured activation energies of eliminations from silanes, halodisilanes and germanes in the gas, r²SCAN+rVV10 with zero-point terms was off by 0.18 eV on average (8%), and missed our mark on the changes between like reactions (0.28 eV off, or about 100% of their mean size). On those molecules ωB97M-V (7%) and CCSD(T) (5%) met our marks. The highest step of one atom's removal didn't predict the measured activation energies of eight whole etches of Si and SiO₂, and missed our mark. Three of those, all by halogens or their atoms, had a stage for which no path to a stable product was found, and the other five were off by 0.8 eV on average (about 80%). These checks, and any counts of repeated searches, are from calculations in our DFT code, another code. The quickest 26 of 28 steps that were searched afresh in both codes had the same sort of outcome, though in one a search found only a part of the path. Their r²SCAN+rVV10 barriers and other energies differed by a mean 0.018 eV (under 2%), and by at most 0.05 eV but for two reaction energies (0.13 and 0.28 eV), whose searches probably found different products. The other 2 weren't compared. RPBE has no dispersion term, so can put a state that dispersion binds, as it does a large adsorbed molecule, far too high. The methods' agreement is therefore also counted without it. A value “on a cluster” is a hybrid's on the slab, corrected to the named method on a cluster that is cut from it, and so isn't independent of that hybrid's."}, {"for": ["amorphous Si₃N₄ with 4.3 F and 4.3 NH per nm²; site 1; (*N)₂SiF₂; bond to *N (a back bond)", "β-Si₃N₄(0001) with 6.0 F and 6.0 NH per nm²; site 1; (*N)₂SiF₂; bond to *N (a back bond)"], "about": "Plane-wave PAW DFT on slabs in VASP 6.6.1, with no zero-point terms. A learned potential proposed the structures, r²SCAN+rVV10 converged them, and any other method is a single point on those. Where 17 saddles from the same search were set against experiments, mostly for small molecules on silicon and metals, r²SCAN+rVV10's energy from the gas was off by 0.38 eV on average (70% of their mean size), and too low in 16. Against seven measured activation energies of eliminations from silanes, halodisilanes and germanes in the gas, r²SCAN+rVV10 with zero-point terms was off by 0.18 eV on average (8%), and missed our mark on the changes between like reactions (0.28 eV off, or about 100% of their mean size). On those molecules ωB97M-V (7%) and CCSD(T) (5%) met our marks. The highest step of one atom's removal didn't predict the measured activation energies of eight whole etches of Si and SiO₂, and missed our mark. Three of those, all by halogens or their atoms, had a stage for which no path to a stable product was found, and the other five were off by 0.8 eV on average (about 80%). These checks, and any counts of repeated searches, are from calculations in our DFT code, another code. The quickest 26 of 28 steps that were searched afresh in both codes had the same sort of outcome, though in one a search found only a part of the path. Their r²SCAN+rVV10 barriers and other energies differed by a mean 0.018 eV (under 2%), and by at most 0.05 eV but for two reaction energies (0.13 and 0.28 eV), whose searches probably found different products. The other 2 weren't compared. RPBE has no dispersion term, so can put a state that dispersion binds, as it does a large adsorbed molecule, far too high. The methods' agreement is therefore also counted without it."}], "members": [{"member": "amorphous SiO₂ with 4.1 F per nm²; site 1; (*O)₂SiF₂; bond to *O (a back bond)", "note": "Its own record lists a doubt.", "r²SCAN+rVV10": 2.3, "CCSD(T) on a cluster": 2.67, "HSE06-D3(BJ)": 2.62, "rev-vdW-DF2": 2.27, "RPBE": 2.96, "ωB97M-V on a cluster": 2.52}, {"member": "amorphous SiO₂ with 4.1 OH per nm²; site 1; (*O)₂SiF₂; bond to *O (a back bond)", "note": "Its own record lists a doubt.", "r²SCAN+rVV10": 2.3, "CCSD(T) on a cluster": 2.61, "HSE06-D3(BJ)": 2.56, "rev-vdW-DF2": 2.2, "RPBE": 2.63, "ωB97M-V on a cluster": 2.47}, {"member": "amorphous Si₃N₄ with 4.3 F and 4.3 NH per nm²; site 1; (*N)₂SiF₂; bond to *N (a back bond)", "note": "Its own record lists a doubt.", "r²SCAN+rVV10": 2.73, "HSE06-D3(BJ)": 3.06, "rev-vdW-DF2": 2.61, "RPBE": 2.96}, {"member": "α-cristobalite SiO₂(101) with 4.9 F per nm²; site 1; (*O)₂SiF₂; bond to *O (a back bond)", "r²SCAN+rVV10": 2.58, "CCSD(T) on a cluster": 2.89, "HSE06-D3(BJ)": 2.84, "rev-vdW-DF2": 2.46, "RPBE": 2.94, "ωB97M-V on a cluster": 2.75}, {"member": "α-cristobalite SiO₂(101) with 4.9 single silanols per nm²; site 1; (*O)₂SiF₂; bond to *O (a back bond)", "r²SCAN+rVV10": 2.54, "CCSD(T) on a cluster": 2.88, "HSE06-D3(BJ)": 2.82, "rev-vdW-DF2": 2.47, "RPBE": 2.82, "ωB97M-V on a cluster": 2.72}, {"member": "β-Si₃N₄(0001) with 6.0 F and 6.0 NH per nm²; site 1; (*N)₂SiF₂; bond to *N (a back bond)", "note": "Its own record lists a doubt.", "r²SCAN+rVV10": 2.34, "HSE06-D3(BJ)": 2.72, "rev-vdW-DF2": 2.27, "RPBE": 2.85}, {"member": "β-Si₃N₄(0001) with 6.0 NH₂ and 6.0 NH per nm²; site 1; (*N)₂SiF₂; bond to *N (a back bond)", "note": "Only a later part of the step has a saddle."}], "agreement": {"margin": 0.03, "all methods but CCSD(T) on a cluster and RPBE and ωB97M-V on a cluster": {"on_each_member's_sign": {"agree": 6, "disagree": 0}, "on_each_pair's_order": {"agree": 12, "disagree": 0, "too_close_to_tell": 3}}, "all methods": {"on_each_member's_sign": {"agree": 6, "disagree": 0}, "on_each_pair's_order": {"agree": 7, "disagree": 2, "too_close_to_tell": 6}}, "HSE06-D3(BJ) against r²SCAN+rVV10": {"on_each_member's_sign": {"agree": 6, "disagree": 0}, "on_each_pair's_order": {"agree": 13, "disagree": 0, "too_close_to_tell": 2}, "mean_difference": 0.305, "mean_absolute_difference_as_percent_of_the_mean_size": 12.4, "mean_absolute_difference_in_changes_between_members_as_percent_of_their_mean_size": 26.6}, "rev-vdW-DF2 against r²SCAN+rVV10": {"on_each_member's_sign": {"agree": 6, "disagree": 0}, "on_each_pair's_order": {"agree": 12, "disagree": 0, "too_close_to_tell": 3}, "mean_difference": -0.085, "mean_absolute_difference_as_percent_of_the_mean_size": 3.4, "mean_absolute_difference_in_changes_between_members_as_percent_of_their_mean_size": 19.7}, "RPBE against r²SCAN+rVV10": {"on_each_member's_sign": {"agree": 6, "disagree": 0}, "on_each_pair's_order": {"agree": 8, "disagree": 2, "too_close_to_tell": 5}, "mean_difference": 0.395, "mean_absolute_difference_as_percent_of_the_mean_size": 16.0, "mean_absolute_difference_in_changes_between_members_as_percent_of_their_mean_size": 90.0}, "CCSD(T) on a cluster against r²SCAN+rVV10": {"on_each_member's_sign": {"agree": 4, "disagree": 0}, "on_each_pair's_order": {"agree": 4, "disagree": 0, "too_close_to_tell": 2}, "mean_difference": 0.333, "mean_absolute_difference_as_percent_of_the_mean_size": 13.7, "mean_absolute_difference_in_changes_between_members_as_percent_of_their_mean_size": 19.4}, "ωB97M-V on a cluster against r²SCAN+rVV10": {"on_each_member's_sign": {"agree": 4, "disagree": 0}, "on_each_pair's_order": {"agree": 4, "disagree": 0, "too_close_to_tell": 2}, "mean_difference": 0.185, "mean_absolute_difference_as_percent_of_the_mean_size": 7.6, "mean_absolute_difference_in_changes_between_members_as_percent_of_their_mean_size": 14.8}}}, {"quantity": "the saddle's energy from the gas, in eV", "methods_and_checks": [{"for": ["amorphous SiO₂ with 4.1 F per nm²; site 1; (*O)₂SiF₂; bond to *O (a back bond)", "amorphous SiO₂ with 4.1 OH per nm²; site 1; (*O)₂SiF₂; bond to *O (a back bond)", "α-cristobalite SiO₂(101) with 4.9 F per nm²; site 1; (*O)₂SiF₂; bond to *O (a back bond)", "α-cristobalite SiO₂(101) with 4.9 single silanols per nm²; site 1; (*O)₂SiF₂; bond to *O (a back bond)", "β-Si₃N₄(0001) with 6.0 NH₂ and 6.0 NH per nm²; site 1; (*N)₂SiF₂; bond to *N (a back bond)"], "about": "Plane-wave PAW DFT on slabs in VASP 6.6.1, with no zero-point terms. A learned potential proposed the structures, r²SCAN+rVV10 converged them, and any other method is a single point on those. Where 17 saddles from the same search were set against experiments, mostly for small molecules on silicon and metals, r²SCAN+rVV10's energy from the gas was off by 0.38 eV on average (70% of their mean size), and too low in 16. Against seven measured activation energies of eliminations from silanes, halodisilanes and germanes in the gas, r²SCAN+rVV10 with zero-point terms was off by 0.18 eV on average (8%), and missed our mark on the changes between like reactions (0.28 eV off, or about 100% of their mean size). On those molecules ωB97M-V (7%) and CCSD(T) (5%) met our marks. The highest step of one atom's removal didn't predict the measured activation energies of eight whole etches of Si and SiO₂, and missed our mark. Three of those, all by halogens or their atoms, had a stage for which no path to a stable product was found, and the other five were off by 0.8 eV on average (about 80%). These checks, and any counts of repeated searches, are from calculations in our DFT code, another code. The quickest 26 of 28 steps that were searched afresh in both codes had the same sort of outcome, though in one a search found only a part of the path. Their r²SCAN+rVV10 barriers and other energies differed by a mean 0.018 eV (under 2%), and by at most 0.05 eV but for two reaction energies (0.13 and 0.28 eV), whose searches probably found different products. The other 2 weren't compared. RPBE has no dispersion term, so can put a state that dispersion binds, as it does a large adsorbed molecule, far too high. The methods' agreement is therefore also counted without it. A value “on a cluster” is a hybrid's on the slab, corrected to the named method on a cluster that is cut from it, and so isn't independent of that hybrid's."}, {"for": ["amorphous Si₃N₄ with 4.3 F and 4.3 NH per nm²; site 1; (*N)₂SiF₂; bond to *N (a back bond)", "β-Si₃N₄(0001) with 6.0 F and 6.0 NH per nm²; site 1; (*N)₂SiF₂; bond to *N (a back bond)"], "about": "Plane-wave PAW DFT on slabs in VASP 6.6.1, with no zero-point terms. A learned potential proposed the structures, r²SCAN+rVV10 converged them, and any other method is a single point on those. Where 17 saddles from the same search were set against experiments, mostly for small molecules on silicon and metals, r²SCAN+rVV10's energy from the gas was off by 0.38 eV on average (70% of their mean size), and too low in 16. Against seven measured activation energies of eliminations from silanes, halodisilanes and germanes in the gas, r²SCAN+rVV10 with zero-point terms was off by 0.18 eV on average (8%), and missed our mark on the changes between like reactions (0.28 eV off, or about 100% of their mean size). On those molecules ωB97M-V (7%) and CCSD(T) (5%) met our marks. The highest step of one atom's removal didn't predict the measured activation energies of eight whole etches of Si and SiO₂, and missed our mark. Three of those, all by halogens or their atoms, had a stage for which no path to a stable product was found, and the other five were off by 0.8 eV on average (about 80%). These checks, and any counts of repeated searches, are from calculations in our DFT code, another code. The quickest 26 of 28 steps that were searched afresh in both codes had the same sort of outcome, though in one a search found only a part of the path. Their r²SCAN+rVV10 barriers and other energies differed by a mean 0.018 eV (under 2%), and by at most 0.05 eV but for two reaction energies (0.13 and 0.28 eV), whose searches probably found different products. The other 2 weren't compared. RPBE has no dispersion term, so can put a state that dispersion binds, as it does a large adsorbed molecule, far too high. The methods' agreement is therefore also counted without it."}], "members": [{"member": "amorphous SiO₂ with 4.1 F per nm²; site 1; (*O)₂SiF₂; bond to *O (a back bond)", "note": "Its own record lists a doubt.", "r²SCAN+rVV10": 1.95, "CCSD(T) on a cluster": 2.38, "HSE06-D3(BJ)": 2.35, "rev-vdW-DF2": 1.98, "RPBE": 2.96, "ωB97M-V on a cluster": 2.23}, {"member": "amorphous SiO₂ with 4.1 OH per nm²; site 1; (*O)₂SiF₂; bond to *O (a back bond)", "note": "Its own record lists a doubt.", "r²SCAN+rVV10": 1.89, "CCSD(T) on a cluster": 2.25, "HSE06-D3(BJ)": 2.2, "rev-vdW-DF2": 1.85, "RPBE": 2.63, "ωB97M-V on a cluster": 2.1}, {"member": "amorphous Si₃N₄ with 4.3 F and 4.3 NH per nm²; site 1; (*N)₂SiF₂; bond to *N (a back bond)", "note": "Its own record lists a doubt.", "r²SCAN+rVV10": 2.34, "HSE06-D3(BJ)": 2.7, "rev-vdW-DF2": 2.25, "RPBE": 2.96}, {"member": "α-cristobalite SiO₂(101) with 4.9 F per nm²; site 1; (*O)₂SiF₂; bond to *O (a back bond)", "r²SCAN+rVV10": 2.28, "CCSD(T) on a cluster": 2.64, "HSE06-D3(BJ)": 2.6, "rev-vdW-DF2": 2.22, "RPBE": 2.94, "ωB97M-V on a cluster": 2.49}, {"member": "α-cristobalite SiO₂(101) with 4.9 single silanols per nm²; site 1; (*O)₂SiF₂; bond to *O (a back bond)", "r²SCAN+rVV10": 2.07, "CCSD(T) on a cluster": 2.46, "HSE06-D3(BJ)": 2.41, "rev-vdW-DF2": 2.04, "RPBE": 2.77, "ωB97M-V on a cluster": 2.3}, {"member": "β-Si₃N₄(0001) with 6.0 F and 6.0 NH per nm²; site 1; (*N)₂SiF₂; bond to *N (a back bond)", "note": "Its own record lists a doubt.", "r²SCAN+rVV10": 2.04, "HSE06-D3(BJ)": 2.48, "rev-vdW-DF2": 2.02, "RPBE": 2.85}, {"member": "β-Si₃N₄(0001) with 6.0 NH₂ and 6.0 NH per nm²; site 1; (*N)₂SiF₂; bond to *N (a back bond)", "note": "Only a later part of the step has a saddle."}], "agreement": {"margin": 0.03, "all methods but CCSD(T) on a cluster and RPBE and ωB97M-V on a cluster": {"on_each_member's_sign": {"agree": 6, "disagree": 0}, "on_each_pair's_order": {"agree": 13, "disagree": 0, "too_close_to_tell": 2}}, "all methods": {"on_each_member's_sign": {"agree": 6, "disagree": 0}, "on_each_pair's_order": {"agree": 9, "disagree": 2, "too_close_to_tell": 4}}, "HSE06-D3(BJ) against r²SCAN+rVV10": {"on_each_member's_sign": {"agree": 6, "disagree": 0}, "on_each_pair's_order": {"agree": 14, "disagree": 0, "too_close_to_tell": 1}, "mean_difference": 0.362, "mean_absolute_difference_as_percent_of_the_mean_size": 17.3, "mean_absolute_difference_in_changes_between_members_as_percent_of_their_mean_size": 27.8}, "rev-vdW-DF2 against r²SCAN+rVV10": {"on_each_member's_sign": {"agree": 6, "disagree": 0}, "on_each_pair's_order": {"agree": 13, "disagree": 0, "too_close_to_tell": 2}, "mean_difference": -0.035, "mean_absolute_difference_as_percent_of_the_mean_size": 2.1, "mean_absolute_difference_in_changes_between_members_as_percent_of_their_mean_size": 22.3}, "RPBE against r²SCAN+rVV10": {"on_each_member's_sign": {"agree": 6, "disagree": 0}, "on_each_pair's_order": {"agree": 9, "disagree": 2, "too_close_to_tell": 4}, "mean_difference": 0.757, "mean_absolute_difference_as_percent_of_the_mean_size": 36.1, "mean_absolute_difference_in_changes_between_members_as_percent_of_their_mean_size": 74.6}, "CCSD(T) on a cluster against r²SCAN+rVV10": {"on_each_member's_sign": {"agree": 4, "disagree": 0}, "on_each_pair's_order": {"agree": 6, "disagree": 0}, "mean_difference": 0.385, "mean_absolute_difference_as_percent_of_the_mean_size": 18.8, "mean_absolute_difference_in_changes_between_members_as_percent_of_their_mean_size": 18.6}, "ωB97M-V on a cluster against r²SCAN+rVV10": {"on_each_member's_sign": {"agree": 4, "disagree": 0}, "on_each_pair's_order": {"agree": 6, "disagree": 0}, "mean_difference": 0.233, "mean_absolute_difference_as_percent_of_the_mean_size": 11.4, "mean_absolute_difference_in_changes_between_members_as_percent_of_their_mean_size": 17.8}}}, {"quantity": "the adsorption energy, in eV", "methods_and_checks": [{"for": ["amorphous SiO₂ with 4.1 F per nm²; site 1; (*O)₂SiF₂; bond to *O (a back bond)", "amorphous SiO₂ with 4.1 OH per nm²; site 1; (*O)₂SiF₂; bond to *O (a back bond)", "α-cristobalite SiO₂(101) with 4.9 F per nm²; site 1; (*O)₂SiF₂; bond to *O (a back bond)", "α-cristobalite SiO₂(101) with 4.9 single silanols per nm²; site 1; (*O)₂SiF₂; bond to *O (a back bond)", "β-Si₃N₄(0001) with 6.0 NH₂ and 6.0 NH per nm²; site 1; (*N)₂SiF₂; bond to *N (a back bond)"], "about": "Plane-wave PAW DFT on slabs in VASP 6.6.1, with no zero-point terms. A learned potential proposed the structures, r²SCAN+rVV10 converged them, and any other method is a single point on those. Where 17 saddles from the same search were set against experiments, mostly for small molecules on silicon and metals, r²SCAN+rVV10's energy from the gas was off by 0.38 eV on average (70% of their mean size), and too low in 16. Against seven measured activation energies of eliminations from silanes, halodisilanes and germanes in the gas, r²SCAN+rVV10 with zero-point terms was off by 0.18 eV on average (8%), and missed our mark on the changes between like reactions (0.28 eV off, or about 100% of their mean size). On those molecules ωB97M-V (7%) and CCSD(T) (5%) met our marks. The highest step of one atom's removal didn't predict the measured activation energies of eight whole etches of Si and SiO₂, and missed our mark. Three of those, all by halogens or their atoms, had a stage for which no path to a stable product was found, and the other five were off by 0.8 eV on average (about 80%). These checks, and any counts of repeated searches, are from calculations in our DFT code, another code. The quickest 26 of 28 steps that were searched afresh in both codes had the same sort of outcome, though in one a search found only a part of the path. Their r²SCAN+rVV10 barriers and other energies differed by a mean 0.018 eV (under 2%), and by at most 0.05 eV but for two reaction energies (0.13 and 0.28 eV), whose searches probably found different products. The other 2 weren't compared. RPBE has no dispersion term, so can put a state that dispersion binds, as it does a large adsorbed molecule, far too high. The methods' agreement is therefore also counted without it. A value “on a cluster” is a hybrid's on the slab, corrected to the named method on a cluster that is cut from it, and so isn't independent of that hybrid's."}, {"for": ["amorphous Si₃N₄ with 4.3 F and 4.3 NH per nm²; site 1; (*N)₂SiF₂; bond to *N (a back bond)", "β-Si₃N₄(0001) with 6.0 F and 6.0 NH per nm²; site 1; (*N)₂SiF₂; bond to *N (a back bond)"], "about": "Plane-wave PAW DFT on slabs in VASP 6.6.1, with no zero-point terms. A learned potential proposed the structures, r²SCAN+rVV10 converged them, and any other method is a single point on those. Where 17 saddles from the same search were set against experiments, mostly for small molecules on silicon and metals, r²SCAN+rVV10's energy from the gas was off by 0.38 eV on average (70% of their mean size), and too low in 16. Against seven measured activation energies of eliminations from silanes, halodisilanes and germanes in the gas, r²SCAN+rVV10 with zero-point terms was off by 0.18 eV on average (8%), and missed our mark on the changes between like reactions (0.28 eV off, or about 100% of their mean size). On those molecules ωB97M-V (7%) and CCSD(T) (5%) met our marks. The highest step of one atom's removal didn't predict the measured activation energies of eight whole etches of Si and SiO₂, and missed our mark. Three of those, all by halogens or their atoms, had a stage for which no path to a stable product was found, and the other five were off by 0.8 eV on average (about 80%). These checks, and any counts of repeated searches, are from calculations in our DFT code, another code. The quickest 26 of 28 steps that were searched afresh in both codes had the same sort of outcome, though in one a search found only a part of the path. Their r²SCAN+rVV10 barriers and other energies differed by a mean 0.018 eV (under 2%), and by at most 0.05 eV but for two reaction energies (0.13 and 0.28 eV), whose searches probably found different products. The other 2 weren't compared. RPBE has no dispersion term, so can put a state that dispersion binds, as it does a large adsorbed molecule, far too high. The methods' agreement is therefore also counted without it."}], "members": [{"member": "amorphous SiO₂ with 4.1 F per nm²; site 1; (*O)₂SiF₂; bond to *O (a back bond)", "note": "Its own record lists a doubt.", "r²SCAN+rVV10": -0.35, "CCSD(T) on a cluster": -0.28, "HSE06-D3(BJ)": -0.27, "rev-vdW-DF2": -0.28, "RPBE": 0.17, "ωB97M-V on a cluster": -0.3}, {"member": "amorphous SiO₂ with 4.1 OH per nm²; site 1; (*O)₂SiF₂; bond to *O (a back bond)", "note": "Its own record lists a doubt.", "r²SCAN+rVV10": -0.42, "CCSD(T) on a cluster": -0.36, "HSE06-D3(BJ)": -0.36, "rev-vdW-DF2": -0.35, "RPBE": 0.06, "ωB97M-V on a cluster": -0.37}, {"member": "amorphous Si₃N₄ with 4.3 F and 4.3 NH per nm²; site 1; (*N)₂SiF₂; bond to *N (a back bond)", "note": "Its own record lists a doubt.", "r²SCAN+rVV10": -0.39, "HSE06-D3(BJ)": -0.36, "rev-vdW-DF2": -0.36, "RPBE": 0.05}, {"member": "α-cristobalite SiO₂(101) with 4.9 F per nm²; site 1; (*O)₂SiF₂; bond to *O (a back bond)", "r²SCAN+rVV10": -0.3, "CCSD(T) on a cluster": -0.24, "HSE06-D3(BJ)": -0.23, "rev-vdW-DF2": -0.24, "RPBE": 0.08, "ωB97M-V on a cluster": -0.25}, {"member": "α-cristobalite SiO₂(101) with 4.9 single silanols per nm²; site 1; (*O)₂SiF₂; bond to *O (a back bond)", "r²SCAN+rVV10": -0.47, "CCSD(T) on a cluster": -0.42, "HSE06-D3(BJ)": -0.42, "rev-vdW-DF2": -0.43, "RPBE": -0.05, "ωB97M-V on a cluster": -0.42}, {"member": "β-Si₃N₄(0001) with 6.0 F and 6.0 NH per nm²; site 1; (*N)₂SiF₂; bond to *N (a back bond)", "note": "Its own record lists a doubt.", "r²SCAN+rVV10": -0.3, "HSE06-D3(BJ)": -0.25, "rev-vdW-DF2": -0.25, "RPBE": 0.03}, {"member": "β-Si₃N₄(0001) with 6.0 NH₂ and 6.0 NH per nm²; site 1; (*N)₂SiF₂; bond to *N (a back bond)", "note": "Its own record lists a doubt. Its path starts with one bond already parted, for which no saddle was located.", "r²SCAN+rVV10": -0.33, "HSE06-D3(BJ)": -0.28, "rev-vdW-DF2": -0.29, "RPBE": 0.04, "ωB97M-V on a cluster": -0.3}], "agreement": {"margin": 0.03, "all methods but CCSD(T) on a cluster and RPBE and ωB97M-V on a cluster": {"on_each_member's_sign": {"agree": 7, "disagree": 0}, "on_each_pair's_order": {"agree": 15, "disagree": 0, "too_close_to_tell": 6}}, "all methods": {"on_each_member's_sign": {"agree": 1, "disagree": 5, "too_close_to_tell": 1}, "on_each_pair's_order": {"agree": 8, "disagree": 2, "too_close_to_tell": 11}}, "HSE06-D3(BJ) against r²SCAN+rVV10": {"on_each_member's_sign": {"agree": 7, "disagree": 0}, "on_each_pair's_order": {"agree": 15, "disagree": 0, "too_close_to_tell": 6}, "mean_difference": 0.0557, "mean_absolute_difference_as_percent_of_the_mean_size": 15.2, "mean_absolute_difference_in_changes_between_members_as_percent_of_their_mean_size": 24.7}, "rev-vdW-DF2 against r²SCAN+rVV10": {"on_each_member's_sign": {"agree": 7, "disagree": 0}, "on_each_pair's_order": {"agree": 15, "disagree": 0, "too_close_to_tell": 6}, "mean_difference": 0.0514, "mean_absolute_difference_as_percent_of_the_mean_size": 14.1, "mean_absolute_difference_in_changes_between_members_as_percent_of_their_mean_size": 24.7}, "RPBE against r²SCAN+rVV10": {"on_each_member's_sign": {"agree": 1, "disagree": 5, "too_close_to_tell": 1}, "on_each_pair's_order": {"agree": 8, "disagree": 2, "too_close_to_tell": 11}, "mean_difference": 0.42, "mean_absolute_difference_as_percent_of_the_mean_size": 114.8, "mean_absolute_difference_in_changes_between_members_as_percent_of_their_mean_size": 104.9}, "ωB97M-V on a cluster against r²SCAN+rVV10": {"on_each_member's_sign": {"agree": 5, "disagree": 0}, "on_each_pair's_order": {"agree": 8, "disagree": 0, "too_close_to_tell": 2}, "mean_difference": 0.046, "mean_absolute_difference_as_percent_of_the_mean_size": 12.3, "mean_absolute_difference_in_changes_between_members_as_percent_of_their_mean_size": 9.3}, "CCSD(T) on a cluster against r²SCAN+rVV10": {"on_each_member's_sign": {"agree": 4, "disagree": 0}, "on_each_pair's_order": {"agree": 6, "disagree": 0}, "mean_difference": 0.06, "mean_absolute_difference_as_percent_of_the_mean_size": 15.6, "mean_absolute_difference_in_changes_between_members_as_percent_of_their_mean_size": 10.3}}}, {"quantity": "the reaction energy, in eV", "methods_and_checks": [{"for": ["amorphous SiO₂ with 4.1 F per nm²; site 1; (*O)₂SiF₂; bond to *O (a back bond)", "amorphous SiO₂ with 4.1 OH per nm²; site 1; (*O)₂SiF₂; bond to *O (a back bond)", "α-cristobalite SiO₂(101) with 4.9 F per nm²; site 1; (*O)₂SiF₂; bond to *O (a back bond)", "α-cristobalite SiO₂(101) with 4.9 single silanols per nm²; site 1; (*O)₂SiF₂; bond to *O (a back bond)", "β-Si₃N₄(0001) with 6.0 NH₂ and 6.0 NH per nm²; site 1; (*N)₂SiF₂; bond to *N (a back bond)"], "about": "Plane-wave PAW DFT on slabs in VASP 6.6.1, with no zero-point terms. A learned potential proposed the structures, r²SCAN+rVV10 converged them, and any other method is a single point on those. Where 17 saddles from the same search were set against experiments, mostly for small molecules on silicon and metals, r²SCAN+rVV10's energy from the gas was off by 0.38 eV on average (70% of their mean size), and too low in 16. Against seven measured activation energies of eliminations from silanes, halodisilanes and germanes in the gas, r²SCAN+rVV10 with zero-point terms was off by 0.18 eV on average (8%), and missed our mark on the changes between like reactions (0.28 eV off, or about 100% of their mean size). On those molecules ωB97M-V (7%) and CCSD(T) (5%) met our marks. The highest step of one atom's removal didn't predict the measured activation energies of eight whole etches of Si and SiO₂, and missed our mark. Three of those, all by halogens or their atoms, had a stage for which no path to a stable product was found, and the other five were off by 0.8 eV on average (about 80%). These checks, and any counts of repeated searches, are from calculations in our DFT code, another code. The quickest 26 of 28 steps that were searched afresh in both codes had the same sort of outcome, though in one a search found only a part of the path. Their r²SCAN+rVV10 barriers and other energies differed by a mean 0.018 eV (under 2%), and by at most 0.05 eV but for two reaction energies (0.13 and 0.28 eV), whose searches probably found different products. The other 2 weren't compared. RPBE has no dispersion term, so can put a state that dispersion binds, as it does a large adsorbed molecule, far too high. The methods' agreement is therefore also counted without it. A value “on a cluster” is a hybrid's on the slab, corrected to the named method on a cluster that is cut from it, and so isn't independent of that hybrid's."}, {"for": ["amorphous Si₃N₄ with 4.3 F and 4.3 NH per nm²; site 1; (*N)₂SiF₂; bond to *N (a back bond)", "β-Si₃N₄(0001) with 6.0 F and 6.0 NH per nm²; site 1; (*N)₂SiF₂; bond to *N (a back bond)"], "about": "Plane-wave PAW DFT on slabs in VASP 6.6.1, with no zero-point terms. A learned potential proposed the structures, r²SCAN+rVV10 converged them, and any other method is a single point on those. Where 17 saddles from the same search were set against experiments, mostly for small molecules on silicon and metals, r²SCAN+rVV10's energy from the gas was off by 0.38 eV on average (70% of their mean size), and too low in 16. Against seven measured activation energies of eliminations from silanes, halodisilanes and germanes in the gas, r²SCAN+rVV10 with zero-point terms was off by 0.18 eV on average (8%), and missed our mark on the changes between like reactions (0.28 eV off, or about 100% of their mean size). On those molecules ωB97M-V (7%) and CCSD(T) (5%) met our marks. The highest step of one atom's removal didn't predict the measured activation energies of eight whole etches of Si and SiO₂, and missed our mark. Three of those, all by halogens or their atoms, had a stage for which no path to a stable product was found, and the other five were off by 0.8 eV on average (about 80%). These checks, and any counts of repeated searches, are from calculations in our DFT code, another code. The quickest 26 of 28 steps that were searched afresh in both codes had the same sort of outcome, though in one a search found only a part of the path. Their r²SCAN+rVV10 barriers and other energies differed by a mean 0.018 eV (under 2%), and by at most 0.05 eV but for two reaction energies (0.13 and 0.28 eV), whose searches probably found different products. The other 2 weren't compared. RPBE has no dispersion term, so can put a state that dispersion binds, as it does a large adsorbed molecule, far too high. The methods' agreement is therefore also counted without it."}], "members": [{"member": "amorphous SiO₂ with 4.1 F per nm²; site 1; (*O)₂SiF₂; bond to *O (a back bond)", "note": "Its own record lists a doubt.", "r²SCAN+rVV10": -0.52, "CCSD(T) on a cluster": -0.43, "HSE06-D3(BJ)": -0.39, "rev-vdW-DF2": -0.41, "RPBE": 0.28, "ωB97M-V on a cluster": -0.42}, {"member": "amorphous SiO₂ with 4.1 OH per nm²; site 1; (*O)₂SiF₂; bond to *O (a back bond)", "note": "Its own record lists a doubt. It's to the lowest product found, which is at another bond or site than the path. The path's own is -0.49 eV in r²SCAN+rVV10.", "r²SCAN+rVV10": -0.65, "HSE06-D3(BJ)": -0.59, "rev-vdW-DF2": -0.61, "RPBE": -0.12}, {"member": "amorphous Si₃N₄ with 4.3 F and 4.3 NH per nm²; site 1; (*N)₂SiF₂; bond to *N (a back bond)", "note": "Its own record lists a doubt. It's to the lowest product found, which is at another bond or site than the path. The path's own is -1.08 eV in r²SCAN+rVV10.", "r²SCAN+rVV10": -1.33, "HSE06-D3(BJ)": -1.25, "rev-vdW-DF2": -1.19, "RPBE": -0.78}, {"member": "α-cristobalite SiO₂(101) with 4.9 F per nm²; site 1; (*O)₂SiF₂; bond to *O (a back bond)", "note": "It's to the lowest product found, which is at another bond or site than the path. The path's own is -0.38 eV in r²SCAN+rVV10.", "r²SCAN+rVV10": -0.49, "HSE06-D3(BJ)": -0.34, "rev-vdW-DF2": -0.41, "RPBE": 0.18}, {"member": "α-cristobalite SiO₂(101) with 4.9 single silanols per nm²; site 1; (*O)₂SiF₂; bond to *O (a back bond)", "r²SCAN+rVV10": -0.34, "CCSD(T) on a cluster": -0.26, "HSE06-D3(BJ)": -0.2, "rev-vdW-DF2": -0.25, "RPBE": 0.4, "ωB97M-V on a cluster": -0.24}, {"member": "β-Si₃N₄(0001) with 6.0 F and 6.0 NH per nm²; site 1; (*N)₂SiF₂; bond to *N (a back bond)", "note": "Its own record lists a doubt. It's to the lowest product found. The path's own is +0.15 eV in r²SCAN+rVV10. The lowest product also has Si85–N103 formed, which its energy includes.", "r²SCAN+rVV10": -0.27, "HSE06-D3(BJ)": -0.06, "rev-vdW-DF2": -0.08, "RPBE": 1.02}, {"member": "β-Si₃N₄(0001) with 6.0 NH₂ and 6.0 NH per nm²; site 1; (*N)₂SiF₂; bond to *N (a back bond)", "note": "Its own record lists a doubt.", "r²SCAN+rVV10": -0.25, "HSE06-D3(BJ)": -0.06, "rev-vdW-DF2": -0.07, "RPBE": 1.21}], "agreement": {"margin": 0.03, "all methods but CCSD(T) on a cluster and RPBE and ωB97M-V on a cluster": {"on_each_member's_sign": {"agree": 7, "disagree": 0}, "on_each_pair's_order": {"agree": 19, "disagree": 0, "too_close_to_tell": 2}}, "all methods": {"on_each_member's_sign": {"agree": 2, "disagree": 5}, "on_each_pair's_order": {"agree": 19, "disagree": 1, "too_close_to_tell": 1}}, "HSE06-D3(BJ) against r²SCAN+rVV10": {"on_each_member's_sign": {"agree": 7, "disagree": 0}, "on_each_pair's_order": {"agree": 19, "disagree": 0, "too_close_to_tell": 2}, "mean_difference": 0.137, "mean_absolute_difference_as_percent_of_the_mean_size": 24.9, "mean_absolute_difference_in_changes_between_members_as_percent_of_their_mean_size": 16.5}, "rev-vdW-DF2 against r²SCAN+rVV10": {"on_each_member's_sign": {"agree": 7, "disagree": 0}, "on_each_pair's_order": {"agree": 19, "disagree": 0, "too_close_to_tell": 2}, "mean_difference": 0.119, "mean_absolute_difference_as_percent_of_the_mean_size": 21.6, "mean_absolute_difference_in_changes_between_members_as_percent_of_their_mean_size": 16.7}, "RPBE against r²SCAN+rVV10": {"on_each_member's_sign": {"agree": 2, "disagree": 5}, "on_each_pair's_order": {"agree": 19, "disagree": 0, "too_close_to_tell": 2}, "mean_difference": 0.863, "mean_absolute_difference_as_percent_of_the_mean_size": 156.9, "mean_absolute_difference_in_changes_between_members_as_percent_of_their_mean_size": 105.3}, "CCSD(T) on a cluster against r²SCAN+rVV10": {"on_each_member's_sign": {"agree": 2, "disagree": 0}, "on_each_pair's_order": {"agree": 1, "disagree": 0}, "mean_difference": 0.085, "mean_absolute_difference_as_percent_of_the_mean_size": 19.8, "mean_absolute_difference_in_changes_between_members_as_percent_of_their_mean_size": 5.6}, "ωB97M-V on a cluster against r²SCAN+rVV10": {"on_each_member's_sign": {"agree": 2, "disagree": 0}, "on_each_pair's_order": {"agree": 1, "disagree": 0}, "mean_difference": 0.1, "mean_absolute_difference_as_percent_of_the_mean_size": 23.3, "mean_absolute_difference_in_changes_between_members_as_percent_of_their_mean_size": 0.0}}}]}